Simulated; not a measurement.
{"material": "Pt(001) on TeO₂(100) (paratellurite structure)", "family": "metal films on oxides and halides", "design": {"metal": "Pt(001)", "substrate": "TeO2(100)"}, "interface": "Pt(001) on TeO₂(100) (paratellurite structure)", "metal_structure": "fcc", "model": "A clean film on a clean face, at 0 K. It is strained to a common cell with at least six of its atoms to a layer, and never to a smaller one or a multiple of that, even where the two lattices match, so it usually meets the face at many different sites. The work of adhesion is the work to part them, or twice the metal's surface energy if that is less. The contact angle follows from it by the Young–Dupré equation.", "method": "r²SCAN+rVV10 with PAW at 450 eV, in the DFT code. The learned potential PET-MAD searched for the face's reconstruction and the film's placing, and DFT relaxed the lowest that it found, with the ceramic's lower half held and the film's outer layers rigid. There is no dipole correction. Each material's crystal and surface energy, and an insulator's band edges, were calculated once beforehand, and aren't among this design's timed runs.", "check_against_measurements": {"summary": "The work of adhesion was compared with published wetting, mostly read at second hand (Harding 1970, Ogino 1973, Li 1992, Gladkikh 2015, and others). Nearly all is of liquid drops, whose works were divided by 0.78, the median ratio of the liquids' measured tensions to the calculated surface energies. On 46 pairs, changes were 0.73 J/m² off, against 0.84 for predicting none, but changes of substrate alone were no better than predicting none, and Fe, Co and Ni on silica came out about 1 J/m² too low. So the least change is supported only for a change of metal. A single contact angle, fitted to all pairs, does better, at 0.60. Pairs that reacted in the laboratory were left out, though some are allowed here, such as Ti on MgO. The angle was not scored, and the height and the barrier are unchecked. Three pairs that were found later, on Y₂O₃ and BaTiO₃, were missed by 0.4 to 0.6 J/m², and leave those figures nearly as they are. Only 16 of the listed crystals were compared, so the rest are unchecked, as are films of Sb, Bi and compounds.", "properties": {"work of adhesion": {"bar": "missed, with an error in a change of 0.73 J/m² where at most 0.45 was allowed, and 73% of signs right where 80% were needed", "least_change_taken_as_resolved": "0.8 J/m²"}}, "failed": {"a work of adhesion's change between two substrates": "an error in a change of 0.68 J/m², against a bar of 0.45 and 0.60 for predicting no change"}}, "work_of_adhesion_J_per_m2": 0.91, "work_to_part_J_per_m2": 0.91, "work_to_part_before_sides_relax_J_per_m2": 1.35, "work_to_part_by_PET_MAD_J_per_m2": 0.48, "given_back_as_sides_relax_J_per_m2": {"film": 0.15, "ceramic": 0.29}, "contact_angle_degrees": 129, "metal_surface_energy_J_per_m2": 2.5, "ceramic_surface_energy_mean_of_both_faces_J_per_m2": 0.66, "first_layer_above_highest_ceramic_atom_angstrom": 1.95, "first_layer_to_nearest_ceramic_atom": {"Pt–Te": {"least_angstrom": 2.5, "mean_angstrom": 3.21, "film_atoms": 14, "film_atoms_near_the_least": 6, "near_means_within_angstrom": 0.35}, "Pt–O": {"least_angstrom": 2.14, "mean_angstrom": 2.95, "film_atoms": 14, "film_atoms_near_the_least": 4, "near_means_within_angstrom": 0.35}}, "in_the_top_angstrom_of_a_cell_of_the_bare_face": "1 Te and 3 O", "area_angstrom2": 109.6, "film_principal_strains": [0.0333, -0.0169], "angle_as_laid_between_film_shortest_in_plane_bond_and_face_shortest_repeat_degrees": 11.3, "k_mesh": [3, 2, 1], "electron_barrier_with_HSE06_edges_eV": 2.21, "ceramic_HSE06_gap_on_its_mesh_eV": 4.25, "barrier_range_over_the_middle_atoms_eV": 0.66, "barrier_definition": "The bulk's HSE06 conduction edge, lined up on the electrostatic potential at the slab's middle atoms, less the slab's r²SCAN+rVV10 Fermi level. The range is the span of those atoms' line-ups. That span is between single sites of a thin, relaxed slab, and isn't the mean's error. In 173 test designs the innermost atoms alone moved the mean by at most about 0.25 eV.", "bulk_HSE06_and_r2SCAN_edges_seconds_on_16_CPUs": 32, "crystals": ["TeO₂ is indexed in P41212, with a = 4.788 Å, c = 7.630 Å, as DFT relaxed it. It started from the Crystallography Open Database's entry 1530871, which PET-MAD relaxed first."], "structure_relaxed_by_PET_MAD": {"cell_angstrom": [[4.788, 7.63, 0.0], [-9.575, 7.63, 0.0], [0.0, 0.0, 28.12]], "elements": ["Te", "Te", "Te", "O", "O", "O", "O", "O", "O", "O", "O", "O", "O", "O", "O", "Te", "Te", "Te", "Te", "Te", "Te", "O", "O", "O", "O", "O", "O", "O", "O", "O", "O", "O", "O", "Te", "Te", "Te", "Te", "Te", "Te", "O", "O", "O", "O", "O", "O", "O", "O", "O", "O", "O", "O", "Te", "Te", "Te", "Te", "Te", "Te", "O", "O", "O", "O", "O", "O", "O", "O", "O", "O", "O", "O", "Te", "Te", "Te", "Pt", "Pt", "Pt", "Pt", "Pt", "Pt", "Pt", "Pt", "Pt", "Pt", "Pt", "Pt", "Pt", "Pt", "Pt", "Pt", "Pt", "Pt", "Pt", "Pt", "Pt", "Pt", "Pt", "Pt", "Pt", "Pt", "Pt", "Pt", "Pt", "Pt", "Pt", "Pt", "Pt", "Pt", "Pt", "Pt", "Pt", "Pt", "Pt", "Pt", "Pt", "Pt", "Pt", "Pt", "Pt", "Pt", "Pt", "Pt", "Pt", "Pt", "Pt", "Pt", "Pt", "Pt", "Pt", "Pt"], "positions_angstrom": [[-2.52, 13.245, 5.5], [2.268, 5.615, 5.5], [-2.52, 5.615, 5.5], [-3.99, 12.123, 5.656], [0.797, 4.493, 5.656], [-3.99, 4.493, 5.656], [-0.762, 9.897, 6.436], [-5.55, 9.897, 6.436], [-0.762, 2.267, 6.436], [-7.94, 7.189, 6.24], [1.636, 7.189, 6.24], [-3.152, 7.189, 6.24], [-6.291, 5.097, 7.035], [-6.291, 12.727, 7.035], [-1.504, 5.097, 7.035], [-0.168, 11.277, 7.432], [-4.956, 11.277, 7.432], [-0.168, 3.647, 7.432], [-4.69, 7.7, 7.74], [-9.478, 7.7, 7.74], [0.097, 7.7, 7.74], [-3.539, 9.084, 8.291], [-8.326, 9.084, 8.291], [1.249, 9.084, 8.291], [-1.657, 10.963, 8.88], [-6.445, 10.963, 8.88], [-1.657, 3.333, 8.88], [-4.062, 13.876, 8.774], [0.726, 6.246, 8.774], [-4.062, 6.246, 8.774], [-1.153, 8.119, 9.389], [-5.94, 8.119, 9.389], [3.635, 8.119, 9.389], [-2.279, 9.538, 9.929], [-7.066, 9.538, 9.929], [-2.279, 1.908, 9.929], [-2.57, 13.283, 10.128], [2.192, 5.734, 10.291], [-2.534, 5.727, 10.116], [-3.714, 11.856, 10.556], [1.199, 4.21, 10.767], [-3.658, 4.321, 10.705], [-0.708, 9.986, 11.273], [-5.48, 9.997, 11.227], [-0.651, 2.352, 11.227], [-8.058, 7.011, 11.298], [1.532, 7.032, 11.539], [-3.132, 7.162, 11.197], [-6.161, 5.161, 11.789], [-5.967, 12.905, 11.848], [-1.085, 5.352, 11.7], [-0.158, 11.455, 12.36], [-4.893, 11.411, 12.334], [-0.225, 3.804, 12.361], [-4.628, 7.416, 12.619], [-4.552, 15.03, 12.791], [0.116, 7.451, 13.027], [-3.446, 8.972, 12.996], [-8.034, 8.853, 13.134], [1.146, 9.04, 13.426], [-1.617, 10.868, 13.833], [-6.334, 10.862, 13.679], [-2.018, 3.52, 13.288], [-4.037, 13.786, 14.006], [0.794, 6.239, 14.28], [-4.043, 5.988, 13.59], [-1.622, 7.79, 14.638], [-5.49, 8.116, 14.545], [-0.868, 1.363, 14.695], [-2.581, 9.508, 14.713], [-6.959, 9.368, 14.716], [2.321, 10.049, 14.796], [0.036, 14.991, 16.566], [-0.663, 12.346, 16.784], [-1.233, 9.672, 16.916], [2.941, 14.498, 16.555], [-2.756, 15.507, 16.8], [-3.391, 12.878, 16.783], [0.659, 17.833, 16.706], [-4.801, 18.859, 16.772], [-5.398, 16.013, 16.681], [-6.098, 13.411, 16.789], [-2.035, 18.446, 16.809], [2.096, 11.879, 16.644], [-8.236, 16.506, 16.826], [-3.956, 21.446, 16.395], [1.737, 16.16, 18.682], [1.068, 13.541, 18.556], [0.427, 10.765, 18.721], [-0.298, 7.93, 18.724], [-0.975, 16.689, 18.674], [-1.665, 13.996, 18.715], [-2.376, 11.285, 18.728], [-3.141, 20.054, 18.653], [-3.746, 17.272, 18.715], [-4.458, 14.565, 18.705], [-5.116, 11.783, 18.706], [-5.844, 20.578, 18.62], [-6.47, 17.801, 18.693], [-7.161, 15.045, 18.724], [0.022, 15.093, 20.657], [-0.662, 12.368, 20.657], [-1.346, 9.643, 20.657], [2.758, 14.548, 20.657], [-2.714, 15.638, 20.657], [-3.398, 12.913, 20.657], [0.706, 17.818, 20.657], [-4.766, 18.908, 20.657], [-5.45, 16.183, 20.657], [-6.134, 13.458, 20.657], [-2.03, 18.363, 20.657], [2.074, 11.823, 20.657], [-8.186, 16.728, 20.657], [-4.082, 21.633, 20.657], [1.732, 16.183, 22.62], [1.048, 13.458, 22.62], [0.364, 10.733, 22.62], [-0.32, 8.008, 22.62], [-1.004, 16.728, 22.62], [-1.688, 14.003, 22.62], [-2.372, 11.278, 22.62], [-3.056, 19.998, 22.62], [-3.74, 17.273, 22.62], [-4.424, 14.548, 22.62], [-5.108, 11.823, 22.62], [-5.792, 20.543, 22.62], [-6.476, 17.818, 22.62], [-7.16, 15.093, 22.62]]}, "structure_relaxed_by_DFT": {"cell_angstrom": [[4.788, 7.63, 0.0], [-9.575, 7.63, 0.0], [0.0, 0.0, 28.12]], "elements": ["Te", "Te", "Te", "O", "O", "O", "O", "O", "O", "O", "O", "O", "O", "O", "O", "Te", "Te", "Te", "Te", "Te", "Te", "O", "O", "O", "O", "O", "O", "O", "O", "O", "O", "O", "O", "Te", "Te", "Te", "Te", "Te", "Te", "O", "O", "O", "O", "O", "O", "O", "O", "O", "O", "O", "O", "Te", "Te", "Te", "Te", "Te", "Te", "O", "O", "O", "O", "O", "O", "O", "O", "O", "O", "O", "O", "Te", "Te", "Te", "Pt", "Pt", "Pt", "Pt", "Pt", "Pt", "Pt", "Pt", "Pt", "Pt", "Pt", "Pt", "Pt", "Pt", "Pt", "Pt", "Pt", "Pt", "Pt", "Pt", "Pt", "Pt", "Pt", "Pt", "Pt", "Pt", "Pt", "Pt", "Pt", "Pt", "Pt", "Pt", "Pt", "Pt", "Pt", "Pt", "Pt", "Pt", "Pt", "Pt", "Pt", "Pt", "Pt", "Pt", "Pt", "Pt", "Pt", "Pt", "Pt", "Pt", "Pt", "Pt", "Pt", "Pt", "Pt", "Pt"], "positions_angstrom": [[-2.52, 13.245, 5.5], [2.268, 5.615, 5.5], [-2.52, 5.615, 5.5], [-3.99, 12.123, 5.656], [0.797, 4.493, 5.656], [-3.99, 4.493, 5.656], [-0.762, 9.897, 6.436], [-5.55, 9.897, 6.436], [-0.762, 2.267, 6.436], [-7.94, 7.189, 6.24], [1.636, 7.189, 6.24], [-3.152, 7.189, 6.24], [-6.291, 5.097, 7.035], [-6.291, 12.727, 7.035], [-1.504, 5.097, 7.035], [-0.168, 11.277, 7.432], [-4.956, 11.277, 7.432], [-0.168, 3.647, 7.432], [-4.69, 7.7, 7.74], [-9.478, 7.7, 7.74], [0.097, 7.7, 7.74], [-3.539, 9.084, 8.291], [-8.326, 9.084, 8.291], [1.249, 9.084, 8.291], [-1.657, 10.963, 8.88], [-6.445, 10.963, 8.88], [-1.657, 3.333, 8.88], [-4.062, 13.876, 8.774], [0.726, 6.246, 8.774], [-4.062, 6.246, 8.774], [-1.153, 8.119, 9.389], [-5.94, 8.119, 9.389], [3.635, 8.119, 9.389], [-2.279, 9.538, 9.929], [-7.066, 9.538, 9.929], [-2.279, 1.908, 9.929], [-2.565, 13.277, 10.094], [2.21, 5.721, 10.229], [-2.514, 5.728, 10.069], [-3.684, 11.856, 10.571], [1.208, 4.218, 10.738], [-3.614, 4.326, 10.695], [-0.67, 10.006, 11.211], [-5.452, 9.997, 11.18], [-0.634, 2.363, 11.196], [-8.03, 6.996, 11.279], [1.561, 7.013, 11.479], [-3.073, 7.151, 11.169], [-6.113, 5.171, 11.724], [-5.952, 12.898, 11.782], [-1.044, 5.368, 11.682], [-0.147, 11.459, 12.308], [-4.908, 11.402, 12.305], [-0.194, 3.806, 12.317], [-4.625, 7.408, 12.521], [-4.584, 14.992, 12.708], [0.087, 7.424, 12.883], [-3.468, 8.972, 12.928], [-8.089, 8.826, 13.095], [1.128, 9.036, 13.305], [-1.709, 10.86, 13.663], [-6.468, 10.85, 13.509], [-2.022, 3.507, 13.196], [-4.082, 13.753, 13.923], [0.759, 6.264, 14.157], [-4.044, 6.03, 13.544], [-1.6, 7.793, 14.492], [-5.535, 8.14, 14.358], [-0.93, 1.271, 14.488], [-2.561, 9.484, 14.591], [-6.989, 9.364, 14.59], [2.291, 9.972, 14.614], [0.02, 15.008, 16.443], [-0.651, 12.383, 16.621], [-1.268, 9.759, 16.76], [2.755, 14.397, 16.419], [-2.782, 15.545, 16.635], [-3.387, 12.921, 16.586], [0.702, 17.896, 16.512], [-4.771, 18.887, 16.652], [-5.411, 16.033, 16.541], [-6.134, 13.434, 16.64], [-2.011, 18.448, 16.624], [2.088, 11.779, 16.434], [-8.284, 16.584, 16.672], [-4.038, 21.536, 16.313], [1.741, 16.167, 18.487], [1.098, 13.515, 18.414], [0.417, 10.779, 18.565], [-0.333, 7.919, 18.504], [-0.963, 16.711, 18.494], [-1.651, 14.017, 18.536], [-2.388, 11.327, 18.568], [-3.104, 20.046, 18.506], [-3.737, 17.274, 18.542], [-4.444, 14.557, 18.547], [-5.11, 11.799, 18.53], [-5.818, 20.552, 18.477], [-6.47, 17.795, 18.512], [-7.176, 15.06, 18.542], [0.031, 15.101, 20.438], [-0.652, 12.376, 20.438], [-1.336, 9.651, 20.438], [2.767, 14.556, 20.438], [-2.704, 15.646, 20.438], [-3.388, 12.921, 20.438], [0.715, 17.826, 20.438], [-4.756, 18.916, 20.438], [-5.44, 16.191, 20.438], [-6.124, 13.466, 20.438], [-2.02, 18.371, 20.438], [2.083, 11.831, 20.438], [-8.176, 16.736, 20.438], [-4.072, 21.641, 20.438], [1.741, 16.191, 22.4], [1.057, 13.466, 22.4], [0.374, 10.741, 22.4], [-0.31, 8.016, 22.4], [-0.994, 16.736, 22.4], [-1.678, 14.011, 22.4], [-2.362, 11.286, 22.4], [-3.046, 20.006, 22.4], [-3.73, 17.281, 22.4], [-4.414, 14.556, 22.4], [-5.098, 11.831, 22.4], [-5.782, 20.551, 22.4], [-6.466, 17.826, 22.4], [-7.15, 15.101, 22.4]]}, "run_times": ["search of a film's placings with PET-MAD (128 atoms): 199 s on 16 vCPUs (AMD EPYC).", "r²SCAN+rVV10 relaxation of a slab, 5 runs (56 to 128 atoms): 49 to 492 s each on 16 vCPUs (AMD EPYC, Intel Xeon).", "r²SCAN+rVV10 levels of a slab (128 atoms): 72 s on 16 vCPUs (AMD EPYC)."]}